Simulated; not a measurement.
{"material": "β-Ga₂O₃/β-Al₀.₇₅In₀.₂₅GaO₃ on β-Al₀.₇₅In₀.₂₅GaO₃(−201)", "family": "junctions of β-Ga₂O₃'s alloys", "design": {"substrate": "beta-Al0.75In0.25GaO3", "face": "-201", "first": "beta-Ga2O3", "second": "beta-Al0.75In0.25GaO3"}, "junction": "β-Ga₂O₃/β-Al₀.₇₅In₀.₂₅GaO₃ on β-Al₀.₇₅In₀.₂₅GaO₃(−201)", "structure": "β-gallia", "substrate": "β-Al₀.₇₅In₀.₂₅GaO₃", "face": "(−201)", "method": {"program": "dft", "version": "0.2.0 for most permittivities and relaxations of superlattices", "settings": "PAW at 520 eV. Each layer is relaxed in r²SCAN as a strained bulk crystal. Its band edges are those of a dielectric-dependent hybrid, which is PBE0 with its share of exact exchange set once to the inverse of the layer's electronic permittivity in r²SCAN. r²SCAN adds the shifts from a finer k-mesh and from spin–orbit coupling. The potentials at the atoms of an r²SCAN superlattice line up the two layers, whose middles are held while the interfaces relax, and the barriers are the mean of its two interfaces'."}, "check_against_measurements": {"summary": "The barrier for electrons was compared with 10 measured junctions of β-(Al,Ga)₂O₃ on β-Ga₂O₃ (Bhuiyan et al., 2020, 2021 and 2023; Wakabayashi et al., 2018), each a valence offset from photoemission plus measured gaps, with up to 52% Al, which was rounded to eighths. Its mean error was 0.07 eV in a value and 0.12 eV in a change between two junctions, but nine of the ten come from one laboratory and are uncertain by 0.15 to 0.2 eV, and four are on (100), which isn't offered here since its calculated value depends by up to 0.2 eV on where the alloy's cell is cut. The barrier for holes, on which the type of alignment rests, failed its check, and the face's effect, alloys with In or more Al, other substrates and the gaps are unchecked.", "properties": {"barrier for electrons": {"bar": "met", "least_change_taken_as_resolved": "0.2 eV"}}, "failed": {"barrier for holes": "an error in a change of 0.133 eV, against a bar of 0.06 and 0.125 for predicting no change"}}, "warnings": "An alloy is one small ordered cell, the interfaces are undoped, and the atoms don't vibrate. Whether a layer could be grown, or would relax its strain, separate or take another structure, is untested.", "definitions": "The barrier for electrons is the second layer's conduction edge less the first's, and that for holes is the first's valence edge less the second's. Of the four methods, the last is the result, and the only one that the check against measurements speaks of. The substrate only sets the lattice in the plane. Strain is positive under tension, against a lattice that in an alloy is interpolated linearly between calculated ones.", "barriers_from_the_first_layer_into_the_second_eV": {"r²SCAN": {"electrons": 0.521, "holes": -0.221}, "HSE06": {"electrons": 0.467, "holes": -0.211}, "dielectric-dependent hybrid": {"electrons": 0.546, "holes": -0.069}, "that hybrid with spin–orbit coupling": {"electrons": 0.546, "holes": -0.069}}, "calculated_alignment": "between straddling and staggered, as one barrier is under 0.1 eV", "layers": [{"material": "β-Ga₂O₃", "is_an_ordered_model_of_an_alloy": false, "strains_along_the_cell_vectors_in_the_plane_percent": [0.35, -0.07], "principal_strains_in_the_plane_percent": [-0.07, 0.35], "strain_along_the_growth_percent": -0.14, "mean_bonds_A": {"Ga–O": 1.999, "Ga–O in tetrahedra": 1.845}, "electronic_permittivity_r2scan": 3.77, "share_of_exact_exchange": 0.265, "orbitals_of_the_edges_r2scan": {"valence": {"O 2p": 0.986, "Ga 4p": 0.005, "Ga 3d": 0.007}, "conduction": {"O 2s": 0.318, "O 2p": 0.009, "Ga 4s": 0.661, "Ga 4p": 0.012}}, "gap_eV": {"r²SCAN": 3.012, "HSE06": 4.162, "dielectric-dependent hybrid": 5.038, "that hybrid with spin–orbit coupling": 5.038}, "structure_before_relaxing_A": {"symbols": ["O", "O", "O", "O", "O", "O", "O", "O", "O", "O", "O", "O", "Ga", "Ga", "Ga", "Ga", "Ga", "Ga", "Ga", "Ga"], "cell": [[14.788229, 0.0, 0.0], [0.0, 3.037, 0.0], [3.423715, 0.0, 4.686728]], "positions": [[3.30131, 0.0, 1.01702], [10.695424, 1.5185, 1.01702], [13.101388, 0.0, 1.03108], [5.707274, 1.5185, 1.03108], [8.242246, 0.0, 1.241983], [15.63636, 1.5185, 1.241983], [9.969698, 0.0, 3.444745], [2.575584, 1.5185, 3.444745], [5.110556, 0.0, 3.655648], [12.50467, 1.5185, 3.655648], [14.910634, 0.0, 3.669708], [7.51652, 1.5185, 3.669708], [5.04854, 0.0, 0.02812], [12.442654, 1.5185, 0.02812], [13.163404, 0.0, 4.658608], [5.769289, 1.5185, 4.658608], [14.775418, 0.0, 1.80439], [7.381304, 1.5185, 1.80439], [3.436525, 0.0, 2.882338], [10.83064, 1.5185, 2.882338]]}, "structure_after_relaxing_A": {"symbols": ["O", "O", "O", "O", "O", "O", "O", "O", "O", "O", "O", "O", "Ga", "Ga", "Ga", "Ga", "Ga", "Ga", "Ga", "Ga"], "cell": [[14.788229, 0.0, 0.0], [0.0, 3.037, 0.0], [3.429215, 0.0, 4.684155]], "positions": [[3.309024, -0.0, 1.016446], [10.703138, 1.5185, 1.016446], [13.114088, -0.0, 1.026597], [5.719974, 1.5185, 1.026597], [8.245161, -0.0, 1.233281], [15.639276, 1.5185, 1.233281], [9.972282, -0.0, 3.450875], [2.578168, 1.5185, 3.450875], [5.103355, -0.0, 3.657558], [12.49747, 1.5185, 3.657558], [14.90842, -0.0, 3.667709], [7.514305, 1.5185, 3.667709], [5.05535, -0.0, 0.013711], [12.449465, 1.5185, 0.013711], [13.162093, -0.0, 4.670444], [5.767979, 1.5185, 4.670444], [14.775516, -0.0, 1.804776], [7.381401, 1.5185, 1.804776], [3.441928, -0.0, 2.879379], [10.836042, 1.5185, 2.879379]]}}, {"material": "β-Al₀.₇₅In₀.₂₅GaO₃", "is_an_ordered_model_of_an_alloy": true, "strains_along_the_cell_vectors_in_the_plane_percent": [0.0, 0.0], "principal_strains_in_the_plane_percent": [0.0, 0.0], "strain_along_the_growth_percent": -0.06, "mean_bonds_A": {"In–O": 2.133, "Al–O": 1.951, "Ga–O in tetrahedra": 1.847}, "electronic_permittivity_r2scan": 3.5, "share_of_exact_exchange": 0.286, "orbitals_of_the_edges_r2scan": {"valence": {"O 2p": 0.982, "Ga 3d": 0.009}, "conduction": {"O 2s": 0.293, "O 2p": 0.071, "In 5s": 0.153, "Al 3s": 0.124, "Ga 4s": 0.343, "Ga 4p": 0.009}}, "gap_eV": {"r²SCAN": 3.311, "HSE06": 4.417, "dielectric-dependent hybrid": 5.515, "that hybrid with spin–orbit coupling": 5.516}, "structure_before_relaxing_A": {"symbols": ["O", "O", "O", "O", "O", "O", "O", "O", "O", "O", "O", "O", "In", "Al", "Al", "Al", "Ga", "Ga", "Ga", "Ga"], "cell": [[14.788229, 0.0, 0.0], [0.0, 3.037, 0.0], [3.419684, 0.0, 4.672244]], "positions": [[3.300435, 0.0, 1.013877], [10.694549, 1.5185, 1.013877], [13.100501, 0.0, 1.027894], [5.706387, 1.5185, 1.027894], [8.241178, 0.0, 1.238145], [15.635292, 1.5185, 1.238145], [9.966735, 0.0, 3.434099], [2.572621, 1.5185, 3.434099], [5.107411, 0.0, 3.64435], [12.501526, 1.5185, 3.64435], [14.907478, 0.0, 3.658367], [7.513363, 1.5185, 3.658367], [5.048516, 0.0, 0.028033], [12.44263, 1.5185, 0.028033], [13.159397, 0.0, 4.64421], [5.765283, 1.5185, 4.64421], [14.773866, 0.0, 1.798814], [7.379752, 1.5185, 1.798814], [3.434046, 0.0, 2.87343], [10.828161, 1.5185, 2.87343]]}, "structure_after_relaxing_A": {"symbols": ["O", "O", "O", "O", "O", "O", "O", "O", "O", "O", "O", "O", "In", "Al", "Al", "Al", "Ga", "Ga", "Ga", "Ga"], "cell": [[14.788229, 0.0, 0.0], [0.0, 3.037, 0.0], [3.470592, 0.0, 4.669305]], "positions": [[3.120113, -0.0, 1.0364], [10.77927, 1.5185, 0.949339], [13.062715, -0.0, 0.984186], [5.805544, 1.5185, 1.174814], [8.40767, 0.0, 1.210536], [15.584325, 1.5185, 1.221239], [10.200844, 0.0, 3.359418], [2.509396, 1.5185, 3.480255], [5.006859, -0.0, 3.743694], [12.660986, 1.5185, 3.703112], [14.948904, 0.0, 3.670967], [7.370764, 1.5185, 3.616046], [5.046527, -0.0, -0.012479], [12.424362, 1.5185, -0.011737], [13.307947, 0.0, 4.655181], [5.671722, 1.5185, 4.663517], [14.726013, -0.0, 1.797608], [7.513201, 1.5185, 1.759095], [3.371209, -0.0, 2.895723], [11.069838, 1.5185, 2.796134]]}}], "superlattice": {"thicknesses_A": {"β-Al₀.₇₅In₀.₂₅GaO₃": 14.0, "β-Ga₂O₃": 14.1}, "atoms_held": [1, 4, 7, 10, 13, 16, 19, 22, 25, 28, 31, 34, 37, 40, 43, 46, 49, 52, 55, 58, 61, 64, 67, 70, 73, 76, 79, 82, 85, 88, 91, 94, 97, 100, 103, 106, 109, 112, 115, 118], "structure_before_relaxing_A": {"symbols": ["O", "O", "O", "O", "O", "O", "O", "O", "O", "O", "O", "O", "O", "O", "O", "O", "O", "O", "O", "O", "O", "O", "O", "O", "O", "O", "O", "O", "O", "O", "O", "O", "O", "O", "O", "O", "In", "In", "In", "Al", "Al", "Al", "Al", "Al", "Al", "Al", "Al", "Al", "Ga", "Ga", "Ga", "Ga", "Ga", "Ga", "Ga", "Ga", "Ga", "Ga", "Ga", "Ga", "O", "O", "O", "O", "O", "O", "O", "O", "O", "O", "O", "O", "O", "O", "O", "O", "O", "O", "O", "O", "O", "O", "O", "O", "O", "O", "O", "O", "O", "O", "O", "O", "O", "O", "O", "O", "Ga", "Ga", "Ga", "Ga", "Ga", "Ga", "Ga", "Ga", "Ga", "Ga", "Ga", "Ga", "Ga", "Ga", "Ga", "Ga", "Ga", "Ga", "Ga", "Ga", "Ga", "Ga", "Ga", "Ga"], "cell": [[14.788229, 0.0, 0.0], [0.0, 3.037, 0.0], [5.911192, 0.0, 28.06038]], "positions": [[3.120113, 0.0, 1.0364], [6.590705, 0.0, 5.705705], [10.061297, 0.0, 10.37501], [10.77927, 1.5185, 0.949339], [14.249862, 1.5185, 5.618644], [2.932225, 1.5185, 10.287949], [13.062715, 0.0, 0.984186], [1.745078, 0.0, 5.653491], [5.21567, 0.0, 10.322796], [5.805544, 1.5185, 1.174814], [9.276136, 1.5185, 5.844119], [12.746728, 1.5185, 10.513424], [8.40767, 0.0, 1.210536], [11.878262, 0.0, 5.879841], [15.348854, 0.0, 10.549146], [0.796096, 1.5185, 1.221239], [4.266688, 1.5185, 5.890544], [7.73728, 1.5185, 10.559849], [10.200844, 0.0, 3.359418], [13.671436, 0.0, 8.028723], [17.142028, 0.0, 12.698028], [2.509396, 1.5185, 3.480255], [5.979988, 1.5185, 8.14956], [9.45058, 1.5185, 12.818865], [5.006859, 0.0, 3.743694], [8.477451, 0.0, 8.412999], [11.948043, 0.0, 13.082304], [12.660986, 1.5185, 3.703112], [16.131578, 1.5185, 8.372417], [4.813941, 1.5185, 13.041722], [14.948904, 0.0, 3.670967], [3.631267, 0.0, 8.340272], [7.101859, 0.0, 13.009577], [7.370764, 1.5185, 3.616046], [10.841356, 1.5185, 8.285351], [14.311948, 1.5185, 12.954656], [10.957719, 0.0, 28.047901], [8.517119, 0.0, 4.656826], [11.987711, 0.0, 9.326131], [18.335554, 1.5185, 28.048643], [1.106725, 1.5185, 4.657568], [4.577317, 1.5185, 9.326873], [13.307947, 0.0, 4.655181], [1.99031, 0.0, 9.324486], [5.460902, 0.0, 13.993791], [5.671722, 1.5185, 4.663517], [9.142314, 1.5185, 9.332822], [12.612906, 1.5185, 14.002127], [14.726013, 0.0, 1.797608], [3.408376, 0.0, 6.466913], [6.878968, 0.0, 11.136218], [7.513201, 1.5185, 1.759095], [10.983793, 1.5185, 6.4284], [14.454385, 1.5185, 11.097705], [3.371209, 0.0, 2.895723], [6.841801, 0.0, 7.565028], [10.312393, 0.0, 12.234333], [11.069838, 1.5185, 2.796134], [14.54043, 1.5185, 7.465439], [3.222793, 1.5185, 12.134744], [13.7208, 0.0, 15.024361], [17.150015, 0.0, 19.708516], [5.791001, 0.0, 24.392671], [6.326685, 1.5185, 15.024361], [9.7559, 1.5185, 19.708516], [13.185115, 1.5185, 24.392671], [8.737635, 0.0, 15.034512], [12.16685, 0.0, 19.718667], [15.596065, 0.0, 24.402822], [16.13175, 1.5185, 15.034512], [4.772736, 1.5185, 19.718667], [8.201951, 1.5185, 24.402822], [3.868708, 0.0, 15.241196], [7.297923, 0.0, 19.925351], [10.727138, 0.0, 24.609506], [11.262823, 1.5185, 15.241196], [14.692038, 1.5185, 19.925351], [18.121253, 1.5185, 24.609506], [5.595829, 0.0, 17.45879], [9.025044, 0.0, 22.142945], [12.454259, 0.0, 26.8271], [12.989944, 1.5185, 17.45879], [16.419159, 1.5185, 22.142945], [19.848374, 1.5185, 26.8271], [15.515131, 0.0, 17.665473], [18.944346, 0.0, 22.349628], [7.585332, 0.0, 27.033783], [8.121017, 1.5185, 17.665473], [11.550232, 1.5185, 22.349628], [14.979447, 1.5185, 27.033783], [10.531967, 0.0, 17.675624], [13.961182, 0.0, 22.359779], [17.390397, 0.0, 27.043934], [17.926081, 1.5185, 17.675624], [6.567067, 1.5185, 22.359779], [9.996282, 1.5185, 27.043934], [15.467126, 0.0, 14.021626], [4.108112, 0.0, 18.705781], [7.537327, 0.0, 23.389936], [8.073012, 1.5185, 14.021626], [11.502227, 1.5185, 18.705781], [14.931442, 1.5185, 23.389936], [8.78564, 0.0, 18.678359], [12.214855, 0.0, 23.362514], [15.64407, 0.0, 28.046669], [16.179755, 1.5185, 18.678359], [19.60897, 1.5185, 23.362514], [8.249956, 1.5185, 28.046669], [10.399063, 0.0, 15.812691], [13.828278, 0.0, 20.496846], [17.257493, 0.0, 25.181001], [17.793177, 1.5185, 15.812691], [6.434163, 1.5185, 20.496846], [9.863378, 1.5185, 25.181001], [13.853704, 0.0, 16.887294], [17.282919, 0.0, 21.571449], [5.923905, 0.0, 26.255604], [6.459589, 1.5185, 16.887294], [9.888804, 1.5185, 21.571449], [13.318019, 1.5185, 26.255604]]}, "structure_after_relaxing_A": {"symbols": ["O", "O", "O", "O", "O", "O", "O", "O", "O", "O", "O", "O", "O", "O", "O", "O", "O", "O", "O", "O", "O", "O", "O", "O", "O", "O", "O", "O", "O", "O", "O", "O", "O", "O", "O", "O", "In", "In", "In", "Al", "Al", "Al", "Al", "Al", "Al", "Al", "Al", "Al", "Ga", "Ga", "Ga", "Ga", "Ga", "Ga", "Ga", "Ga", "Ga", "Ga", "Ga", "Ga", "O", "O", "O", "O", "O", "O", "O", "O", "O", "O", "O", "O", "O", "O", "O", "O", "O", "O", "O", "O", "O", "O", "O", "O", "O", "O", "O", "O", "O", "O", "O", "O", "O", "O", "O", "O", "Ga", "Ga", "Ga", "Ga", "Ga", "Ga", "Ga", "Ga", "Ga", "Ga", "Ga", "Ga", "Ga", "Ga", "Ga", "Ga", "Ga", "Ga", "Ga", "Ga", "Ga", "Ga", "Ga", "Ga"], "cell": [[14.788229, 0.0, 0.0], [0.0, 3.037, 0.0], [5.911192, 0.0, 28.06038]], "positions": [[3.163842, 0.0, 1.071743], [6.590705, 0.0, 5.705705], [10.078251, 0.0, 10.373221], [10.836671, 1.5185, 0.96237], [14.249862, 1.5185, 5.618644], [2.920834, 1.5185, 10.325038], [13.08766, 0.0, 0.969408], [1.745078, 0.0, 5.653491], [5.227248, 0.0, 10.307764], [5.773314, 1.5185, 1.179331], [9.276136, 1.5185, 5.844119], [12.774579, 1.5185, 10.540517], [8.358771, -0.0, 1.252326], [11.878262, 0.0, 5.879841], [15.342859, 0.0, 10.5338], [0.761483, 1.5185, 1.256781], [4.266688, 1.5185, 5.890544], [7.748003, 1.5185, 10.575429], [10.202627, 0.0, 3.359409], [13.671436, 0.0, 8.028723], [16.949239, -0.0, 12.767828], [2.51085, 1.5185, 3.484889], [5.979988, 1.5185, 8.14956], [9.512091, 1.5185, 12.806234], [5.021688, 0.0, 3.756056], [8.477451, 0.0, 8.412999], [12.034445, 0.0, 13.064354], [12.674526, 1.5185, 3.702304], [16.131578, 1.5185, 8.372417], [4.684326, 1.5185, 13.052342], [14.95198, -0.0, 3.689451], [3.631267, 0.0, 8.340272], [7.001245, -0.0, 13.015528], [7.362381, 1.5185, 3.635687], [10.841356, 1.5185, 8.285351], [14.450961, 1.5185, 13.018834], [10.963239, 0.0, 28.028437], [8.517119, 0.0, 4.656826], [12.005805, 0.0, 9.344846], [18.384512, 1.5185, 28.038074], [1.106725, 1.5185, 4.657568], [4.580535, 1.5185, 9.351731], [13.312048, -0.0, 4.67281], [1.99031, 0.0, 9.324486], [5.345117, -0.0, 13.998945], [5.680027, 1.5185, 4.684113], [9.142314, 1.5185, 9.332822], [12.724074, 1.5185, 13.973943], [14.708486, -0.0, 1.834903], [3.408376, 0.0, 6.466913], [6.875371, -0.0, 11.135807], [7.466458, 1.5185, 1.785961], [10.983793, 1.5185, 6.4284], [14.488956, 1.5185, 11.149255], [3.388824, -0.0, 2.927355], [6.841801, 0.0, 7.565028], [10.377404, 0.0, 12.230564], [11.077882, 1.5185, 2.811719], [14.54043, 1.5185, 7.465439], [3.054512, 1.5185, 12.20494], [13.673298, -0.0, 14.991442], [17.150015, 0.0, 19.708516], [5.773496, -0.0, 24.396313], [6.268869, 1.5185, 15.010778], [9.7559, 1.5185, 19.708516], [13.199984, 1.5185, 24.35375], [8.718656, -0.0, 15.043421], [12.16685, 0.0, 19.718667], [15.582347, -0.0, 24.418252], [16.142114, 1.5185, 15.034751], [4.772736, 1.5185, 19.718667], [8.175385, 1.5185, 24.377069], [3.909008, 0.0, 15.20567], [7.297923, 0.0, 19.925351], [10.738239, -0.0, 24.623995], [11.29842, 1.5185, 15.212892], [14.692038, 1.5185, 19.925351], [18.108021, 1.5185, 24.592946], [5.591606, -0.0, 17.458586], [9.025044, 0.0, 22.142945], [12.649237, 0.0, 26.760734], [12.988258, 1.5185, 17.455943], [16.419159, 1.5185, 22.142945], [19.78833, 1.5185, 26.841518], [15.497461, -0.0, 17.656306], [18.944346, 0.0, 22.349628], [7.496206, -0.0, 27.059548], [8.105458, 1.5185, 17.665071], [11.550232, 1.5185, 22.349628], [15.111688, 1.5185, 27.025853], [10.529106, 0.0, 17.657621], [13.961182, 0.0, 22.359779], [17.485011, 0.0, 27.038648], [17.925058, 1.5185, 17.658862], [6.567067, 1.5185, 22.359779], [9.849958, 1.5185, 26.973079], [15.451479, -0.0, 14.03304], [4.108112, 0.0, 18.705781], [7.517958, -0.0, 23.370211], [8.026594, 1.5185, 14.031108], [11.502227, 1.5185, 18.705781], [14.934334, 1.5185, 23.363958], [8.783971, 0.0, 18.660314], [12.214855, 0.0, 23.362514], [15.751654, 0.0, 28.047671], [16.171, 1.5185, 18.656868], [19.60897, 1.5185, 23.362514], [8.136048, 1.5185, 28.077566], [10.41478, 0.0, 15.777386], [13.828278, 0.0, 20.496846], [17.256742, -0.0, 25.183861], [17.824663, 1.5185, 15.785637], [6.434163, 1.5185, 20.496846], [9.831987, 1.5185, 25.121732], [13.835945, 0.0, 16.85728], [17.282919, 0.0, 21.571449], [5.858128, -0.0, 26.259911], [6.447975, 1.5185, 16.872335], [9.888804, 1.5185, 21.571449], [13.490056, 1.5185, 26.183518]]}}, "run_times": ["r²SCAN relaxation of a strained layer in the DFT code, 2 runs (20 atoms): 19 to 110 s each on 16 vCPUs (AMD EPYC, Intel Xeon).", "r²SCAN bands and permittivity of a strained layer in the DFT code, 2 runs (20 atoms): 85 to 107 s each on 16 vCPUs (AMD EPYC, Intel Xeon).", "r²SCAN, HSE06, dielectric-dependent hybrid and spin–orbit levels of a strained layer in the DFT code, 2 runs (20 atoms): 71 to 97 s each on 16 vCPUs (AMD EPYC).", "r²SCAN relaxation of the superlattice (120 atoms): 56 s on 16 vCPUs (AMD EPYC)."]}